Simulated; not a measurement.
{"formula": "CuInS2", "space_group": "R3m", "property": "Bader charges", "method": {"name": "r²SCAN, with Bader's analysis of the density", "program": "our DFT code", "known_error": "In our tests on over 100 crystals, our DFT code's and VASP's mean charges of an element differed by 0.01 e in the median, and by about 0.3 e at most, in perchlorates, where our DFT code's match a calculation with all the electrons."}, "notes": ["A Bader charge is not an oxidation state: in a salt it's usually smaller, and in an alloy it also counts how the atoms share the space.", "Our own script averages the atoms' charges, and gives any maximum of the density on a bond between two like atoms of a non-metal or metalloid to those atoms.", "The remaining notes are on the crystal's structure and ground state.", "r²SCAN puts Cu's and Ag's filled d levels too high, so such a compound's gap is typically 0.6 to 1.1 eV too narrow, and can close."], "values": {"mean_charges_e": {"Cu": 0.52, "In": 1.36, "S": -0.94}, "mean_basin_volumes_Å3": {"Cu": 13.5, "In": 15.4, "S": 24.7}}, "structure": {"cell": {"a": 3.846, "c": 18.364}, "sites": [["Cu", "3a", 0, 0, 0], ["In", "3a", 0, 0, 0.1404], ["S", "3a", 0, 0, 0.3767], ["S", "3a", 0, 0, 0.8758]], "relaxed_in": "r²SCAN", "starting_structure": "a calculated one from the Alexandria database"}, "ground_state": {"method": "r²SCAN", "program": "our DFT code", "energy_above_hull_meV_per_atom": 70, "magnetic_order": "none"}, "notes_on_the_results": {"notes": ["The remaining notes are on the crystal's structure and ground state.", "The crystal lies 70 meV per atom above another structure of this formula, a measured one (COD 9009929) in space group I-42d."]}, "run_times": {"this_property": ["Our DFT code, r²SCAN single point with Bader charges (4 atoms, 500 k-points): 10 s on 4 vCPUs (AMD EPYC)."]}}